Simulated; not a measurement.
{"formula": "RbSbSeO6", "space_group": "P312", "property": "orbital make-up of the electronic states", "method": {"name": "r²SCAN, with Löwdin's projections of the states", "program": "our DFT code", "known_error": "In our tests on 61 crystals, our DFT code and VASP agreed within 0.05 eV on a centre and 1 point on a share nine times in ten, but another choice of orbitals often changes a share by 10 to 60% of itself, and typically moves a centre by 0.1 eV, or by 0.3 for an early metal's d and 0.7 for a metal's p."}, "notes": ["Our DFT code projects the states on free atoms' orbitals, made orthogonal by Löwdin's method, and our own script averages over energy, so counts and shares are approximate.", "A shell's centre is the mean energy of the middle 80% of its filled states, over all its element's atoms, and its marks are the means around their 10% and 90% points. Its count includes its share of the bonds, so a formally empty shell has one too.", "What a shell has below the lowest energy that is counted, as in the 2s bands of N, O and F, is left out, so its count can be short.", "Energies are from the valence-band top, and states are counted down to −12 eV, or −17 for Rb 4p and Sb 5s. A shell may have gaps between its marks, so its centre is a mean and needn't be a level. Weight in a distant band can pull a mark far out, and the centre too.", "The shares of the highest filled and the lowest empty state are means over any states that are degenerate with them. Those within 0.3 eV can differ, since a flatter band nearby can outweigh that state.", "These states are calculated without spin–orbit coupling, which would split Rb 4p, Sb 5p and Se 4p.", "The remaining notes are on the crystal's structure and ground state.", "The gap in r²SCAN is typically 20 to 30% too narrow, by our tests."], "caution": "Some of these results are doubtful; see the notes after them.", "structure": {"cell": {"a": 5.065, "c": 6.396}, "sites": [["Rb", "1a", 0, 0, 0], ["Sb", "1d", "1/3", "2/3", 0.5], ["Se", "1f", "2/3", "1/3", 0.5], ["O", "6l", 0.3941, 0.0267, 0.3343]], "relaxed_in": "r²SCAN", "starting_structure": "a calculated one from the Alexandria database"}, "values": {"filled_shells": {"Rb 4p": {"electrons_per_atom": 6.0, "centre_eV": -7.63, "lower_mark_eV": -7.7, "upper_mark_eV": -7.1}, "Sb 5s": {"electrons_per_atom": 0.8, "centre_eV": -7.74, "lower_mark_eV": -11.5, "upper_mark_eV": -5.9}, "Sb 5p": {"electrons_per_atom": 1.1, "centre_eV": -4.22, "lower_mark_eV": -7.3, "upper_mark_eV": -2.0}, "Se 4p": {"electrons_per_atom": 1.5, "centre_eV": -5.68, "lower_mark_eV": -6.8, "upper_mark_eV": -4.6}, "O 2p": {"electrons_per_atom": 4.9, "centre_eV": -1.99, "lower_mark_eV": -6.1, "upper_mark_eV": -0.1}}, "shares_within_0.3_eV_of_the_valence_band_top_percent": {"O 2p": 98, "the rest": 2}, "shares_within_0.3_eV_of_the_conduction_band_bottom_percent": {"O 2p": 43, "Sb 5s": 9, "the rest": 47}, "shares_of_the_highest_filled_state_percent": {"O 2p": 98, "the rest": 2}, "shares_of_the_lowest_empty_state_percent": {"O 2p": 39, "Sb 5s": 9, "the rest": 52}}, "ground_state": {"method": "r²SCAN", "program": "our DFT code", "energy_above_hull_meV_per_atom": 64, "magnetic_order": "none"}, "notes_on_the_results": {"notes": ["The highest energy at which Rb 4p holds most of the states is −7.47 eV, with no empty range between that and the next filled states.", "The rest of the states lies in shells that aren't named, such as most elements' outer s, or in no orbital, as between the atoms. At the conduction-band bottom it is so large that the named shells are a poor description. Most metals' empty p shells aren't projected on, so their neighbours' counts and shares take in part of that weight."]}, "run_times": {"this_property": ["Our DFT code, r²SCAN single point with density of states (9 atoms, 144 k-points, 1,521-point k-mesh for the density of states): 19 s on 16 vCPUs (Intel Xeon)."]}}